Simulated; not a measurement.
{"property": "capture of carriers at a defect's level", "host": "SiGe, ordered as zinc blende (the real alloy is random)", "formula": "SiGe", "space_group": "F-43m", "defect": "a vacancy of Si next to an interstitial H", "symbol": "v_Si–H_i", "level": "(+1/0)", "series": ["Capture at the levels of v_Si–H_i in SiGe, ordered as zinc blende (the real alloy is random)", "Capture at the (+1/0) level of v_Si in SiGe, ordered as zinc blende (the real alloy is random), alone and with a neighbouring defect", "Capture at the (+1/0) level of H_i in SiGe, ordered as zinc blende (the real alloy is random), alone and with a neighbouring defect"], "method": "Every value is calculated by DFT, and not measured, in our plane-wave PAW DFT code. Each is under its method's name: the screened hybrid HSE06; DD-r²SCAN, which is r²SCAN with a share of 1/ε∞ = 0.081 of unscreened exact exchange; the middle-range hybrid HISS; or plain r²SCAN, whose gap is too narrow. The cell has 216 sites, on r²SCAN's lattice, with a shifted 2×2×2 k-mesh and smooth cutoffs centred on 480 eV (HSE06 and HISS) and 510 eV (DD-r²SCAN and r²SCAN). The defect's runs and the band edges take large frozen cores for Ge. Each charge's start came from a search of many sites, shapes and spins in r²SCAN and HSE06, on an earlier build. HSE06 relaxed those starts. To find two states that a downhill path joins, one charge's structure is then given the other charge and relaxed. Each method relaxed both states at those spins, and followed each along the line through the minima, with closed shells kept unpolarised. Lower electronic states were searched for at both minima's structures, and not at the other points. The points take a looser SCF tolerance than the default, which moved a test's energy by under 0.2 meV. Where the carrier leaves its orbital on the defect, the difference of the two curves is extended as a straight line. Levels have Kumagai and Oba's correction (Phys. Rev. B 89, 195205), and count from that method's own band edges. Cross-sections follow Alkauskas, Yan and Van de Walle (Phys. Rev. B 90, 075202), on each method's anharmonic curves. All take HSE06's electron–phonon coupling with the bands within 26 meV of the edge, uncorrected for the cell's charge, and a point charge's Sommerfeld factor at HSE06's harmonic mean mass. That analysis is by our own code. There is no spin–orbit coupling, dispersion term, vibrational entropy or narrowing of the gap by vibrations.", "lab_check": {"result": "This kind missed most of the marks that were set before it was compared with measurements. Only its levels passed. The figures are HSE06's, mostly for Si, Ge and GaN, and no gate oxide or silicon nitride was checked.", "levels": "Passed in HSE06 and DD-r²SCAN, and missed in the other two. 55 of 57 were found, and missed by 0.13 eV on average (10% of the gap), and by up to 0.67. DD-r²SCAN's missed by 0.13, HISS's by 0.18 and r²SCAN's by 0.28. Differences within a host missed by 0.14 eV, which is 90% of their mean size, though those over 0.2 eV had the right sign in 93% of pairs. The only three in oxides (Ga₂O₃ and ZnO) were all about 0.4 eV too shallow (34 to 71% of their depth). HSE06's gaps of GaN and AlN are 8% too narrow, and the other hybrids' 5 to 16% too wide. Oxides' gaps may be further off.", "relaxation_energies": "Missed. 20 were too large by 0.17 eV on average (53% of the measured mean), as an offset and not a factor, and the other hybrids' were larger still. In GaN about 0.07 eV of that comes from how the measured ones are defined. Changes within a host were good to 28%, and those over 0.1 eV had the right sign in 96% of pairs. Ten phonon energies were 37% too low, largely as they leave out the ions beyond the cell.", "light": "Missed. All 16 energies were too low, by 0.45 eV on average (17%; DD-r²SCAN's missed by 12% and HISS's by 11%) and by up to 1.3 in ZnO, though changes over 0.2 eV within a host all had the right sign. Ten widths in GaN were within 11% on average, but their order was unreliable.", "cross_sections": "Missed badly. 30 of 44 got a value. The 16 that release under three times their relaxation energy were off by a median factor of 10, and by up to 10⁵. The other 14 were off by a median factor of about 6,000, and by up to 10¹⁰ or more, nearly all too low, as were all 7 at attractive centres.", "barriers": "Missed. The cross-sections' own had a value for only 11, which missed by 0.02 eV on average, or as much as their size. Of the 16 classical barriers on the curves, 8 were under 0.1 eV, and the rest were 0.12 to 2.3 eV. So a high barrier or a small cross-section here doesn't show that the real capture is slow."}, "known_error": "A random sample, of 69 levels of 25 defects, was repeated in HSE06 in a cell about twice as large, at one k-point. In gaps over 2 eV the levels moved by 0.3% of the gap on average, the relaxation energies by 1.5% of their mean and the barriers by 5% of theirs. In narrower gaps those were 1.3%, 7% and 27%, the last mostly in a few cases. Cross-sections typically moved under twofold, but at worst by over 10⁵ (in Ge). By the later, fuller set of those repeats, about one in nine distances between the minima, and one in seven Huang–Rhys factors, moved by 10% or more. Searching 26 crossings in all coordinates changed their barriers by about 20% of their mean, and lowered 5 by over 0.1 eV. In a small cell, VASP's HSE06 repeated 172 sums of the two relaxation energies to 0.3% of their mean in the wider gaps, and to 0.5% in the narrower. In one more it ended in another electronic state, and was 55% higher. A barrier that rests on an extended curve is rough. Searching 61 defects again, with three times the random moves, found a lower state at 7 of their 183 stable charges (4%).", "definitions": "Q is the mass-weighted distance along the straight line from the higher charge's minimum (x = 0) to the lower's (x = 1). A charge's relaxation energy is its energy at the other's structure above its own minimum. Its phonon energy is from the cell's curvature along Q about that minimum, and its Huang–Rhys factor counts the phonons in its relaxation. A barrier on the curves is the least classical energy at which the two states meet, with the carrier at its band's edge. Tunnelling or a crossing off the line can make a real activation energy far lower, and a repulsive centre's field adds to it. Marcus's is (released − λ)²/4λ, for the mean relaxation energy λ, where the two are within twofold. A capture is inverted if it releases more than the final charge's relaxation energy. Light's energies are vertical ones, between the level and that band's edge. They're given where they lie in the gap and both charges keep the carrier on the defect, and don't show that it glows. A width is at half height, for a Gaussian. It takes one vibration along the line for all those in the cell, and so is narrower than they would give wherever soft and stiff ones both take part. A cross-section is for direct capture by many phonons alone, into one final structure, and is the coefficient over √(3kT/m), with the density-of-states mass. It leaves out capture through excited or hydrogen-like states, other vibrations, Auger capture and light, so a real one can be far larger. The carrier is taken to be in its band, though many oxides trap holes by themselves. A host's atom between the sites, with an empty site beside it, has sometimes just swung aside by about 1 Å, with its bonds whole. A small v is a vacancy.", "notes_with_values_in_HSE06_unless_they_name_another_method": ["Some of these results are doubtful; see the notes after them."], "band_gap_eV": {"HSE06": 1.09, "DD-r²SCAN": 1.1, "HISS": 1.35, "r²SCAN": 0.77}, "level_above_valence_band_eV": {"HSE06": 0.1, "DD-r²SCAN": 0.07, "HISS": 0.24, "r²SCAN": -0.03}, "distance_between_the_minima_u½Å": {"HSE06": 2.64, "DD-r²SCAN": 3.61, "HISS": 3.17, "r²SCAN": 2.93}, "longest_move_of_an_atom_Å": {"HSE06": 0.19, "DD-r²SCAN": 0.23, "HISS": 0.2, "r²SCAN": 0.18}, "states": [{"charge": 1, "net_spin_μB": 0, "structure_in_HSE06": "One H lies between the sites, with 1 Ge at 1.53 Å. A 4-fold site of Si is empty, 1.04 Å from the H.", "relaxation_energy_eV": {"HSE06": 0.12, "DD-r²SCAN": 0.1, "HISS": 0.16, "r²SCAN": 0.07}, "phonon_energy_meV": {"HSE06": 13, "DD-r²SCAN": 9, "HISS": 12, "r²SCAN": 9}, "Huang_Rhys_factor": {"HSE06": 9.7, "DD-r²SCAN": 11.0, "HISS": 14.0, "r²SCAN": 7.5}}, {"charge": 0, "net_spin_μB": 1, "structure_in_HSE06": "One H lies between the sites, with 1 Ge at 1.53 Å. A 4-fold site of Si is empty, 1.04 Å from the H.", "relaxation_energy_eV": {"HSE06": 0.14, "r²SCAN": 0.07}, "phonon_energy_meV": {"HSE06": 13, "DD-r²SCAN": 9, "HISS": 12, "r²SCAN": 9}, "Huang_Rhys_factor": {"HSE06": 11.0, "DD-r²SCAN": 6.5, "HISS": 4.7, "r²SCAN": 7.9}}], "electron_capture": {"reaction": "v_Si–H_i(+1) + e⁻ → v_Si–H_i(0)", "centre": "attractive", "energy_released_eV": {"HSE06": 0.99, "DD-r²SCAN": 1.02, "HISS": 1.12, "r²SCAN": 0.8}, "barrier_rests_on_an_extended_curve_in": "HSE06, DD-r²SCAN, HISS and r²SCAN", "barrier_on_the_curves_eV": {"HSE06": 1.41, "DD-r²SCAN": "over 2.5", "HISS": 1.65, "r²SCAN": "over 2.5"}, "emitted_light_eV": {"HSE06": 0.84, "DD-r²SCAN": 0.96, "HISS": 1.06, "r²SCAN": 0.73}, "its_width_at_0_K_eV": {"HSE06": 0.1}, "absorbed_light_that_frees_the_carrier_eV": {"HISS": 1.28}, "doubts_on_the_cross_section": "In HSE06 the capture releases over three times its relaxation energy, where one vibration gives far too little, and other routes usually take over. An attractive centre often captures much faster through its hydrogen-like states.", "direct_multiphonon_cross_section_at_300_K_cm²": {"HSE06": "under 1e-24", "DD-r²SCAN": "under 1e-24", "HISS": "under 1e-24"}, "in_HSE06": {"coupling_eV_per_u½Å": 0.0067, "coupling_taken_at": "v_Si–H_i(0)", "Sommerfeld_factor_at_300_K": 6.7}}, "hole_capture": {"reaction": "v_Si–H_i(0) + h⁺ → v_Si–H_i(+1)", "centre": "neutral", "energy_released_eV": {"HSE06": 0.1, "DD-r²SCAN": 0.07, "HISS": 0.24, "r²SCAN": -0.03}, "barrier_on_the_curves_eV": {"HSE06": 0.0, "DD-r²SCAN": 0.0, "HISS": 0.01, "r²SCAN": 0.04}, "emitted_light_eV": {"HISS": 0.07}, "absorbed_light_that_frees_the_carrier_eV": {"HSE06": 0.25, "DD-r²SCAN": 0.13, "HISS": 0.29}, "no_cross_section": "No usable electron–phonon coupling was obtained."}, "agreement_between_methods": {"the_level_lies": {"in the gap's lower half": "HSE06, DD-r²SCAN and HISS", "outside the gap": "r²SCAN"}, "the_lower_barrier_on_the_curves_is": {"the hole's": "HSE06, DD-r²SCAN, HISS and r²SCAN"}, "the_electron's_capture_is": {"inverted": "HSE06, DD-r²SCAN, HISS and r²SCAN"}, "the_hole's_capture_is": {"not inverted": "HSE06, DD-r²SCAN and r²SCAN", "inverted": "HISS"}, "range_of_λ_among_the_hybrids_as_percent_of_its_mean": 47}, "atoms_in_HSE06": {"orbital_that_takes_the_carrier": "By Löwdin's projections at x = 0.5 and one k-point, which can make like atoms differ, it has 42% on Ge4 (mostly p) and 7% on Ge3 (mostly p), and 13% on the half of the atoms that is furthest from the defect.", "bonds_and_near_distances_that_change_most_Å_from_+1_to_0": ["Ge3–Ge2 3.459 → 3.220", "Ge3–Ge4 3.920 → 3.742", "Ge2–Ge4 3.919 → 3.742", "Si2–Ge3 2.467 → 2.508", "Ge2–Si1 2.467 → 2.508", "Si3–Ge6 2.439 → 2.411", "Si4–Ge5 2.439 → 2.411", "Si5–Ge7 2.426 → 2.405", "Si5–Ge4 2.371 → 2.388"], "shortest_distances_between_a_vacancy's_neighbours_Å": ["Ge–Ge 3.46 → 3.22 (3.92 in the perfect crystal)", "Ge–Ge 3.92 → 3.74 (3.92 in the perfect crystal)", "Ge–Ge 3.92 → 3.74 (3.92 in the perfect crystal)", "Ge–Ge 4.00 → 3.95 (3.92 in the perfect crystal)", "Ge–Ge 4.00 → 3.95 (3.92 in the perfect crystal)", "Ge–Ge 4.22 → 4.05 (3.92 in the perfect crystal)"], "columns": "atom | place at x = 0, in Å from the defect's middle | move to x = 1, in Å | moments at x = 0 and 1, in μB", "nearest_atoms": ["H1 | 0.34 -0.28 0.28 | 0.02 0.01 -0.01 | 0.00 0.01", "Ge1 | 1.17 -1.19 1.19 | 0.00 0.00 0.00 | 0.00 0.01", "Ge2 | -1.74 -0.89 -1.55 | -0.01 0.06 0.11 | 0.00 0.03", "Ge3 | -1.74 1.55 0.89 | -0.01 -0.11 -0.06 | 0.00 0.03", "Ge4 | 1.11 1.79 -1.79 | -0.09 -0.12 0.12 | 0.00 0.43", "Si1 | -0.35 -2.38 -2.94 | -0.01 0.05 0.05 | 0.00 0.00", "Si2 | -0.35 2.94 2.38 | -0.01 -0.05 -0.05 | 0.00 0.00", "Si3 | 2.42 0.23 -3.04 | 0.01 0.06 0.01 | 0.00 0.05", "Si4 | 2.42 3.04 -0.23 | 0.01 -0.01 -0.06 | 0.00 0.05", "Si5 | -0.41 3.08 -3.08 | 0.06 -0.02 0.02 | 0.00 0.04", "Ge5 | 3.81 4.43 -1.68 | 0.01 0.01 0.01 | 0.00 0.04", "Ge6 | 3.81 1.68 -4.43 | 0.01 -0.01 -0.01 | 0.00 0.04", "Ge7 | 1.05 4.45 -4.45 | -0.01 -0.01 0.01 | 0.00 0.04"]}, "curves_in_HSE06": {"columns": "x | Q in u½Å | the cell's energy in eV above its own minimum, of v_Si–H_i(+1) | of v_Si–H_i(0). Brackets mark a point that the curve leaves out, as one charge's electrons are changing their state there or before it, and a dash one that wasn't obtained.", "points": ["-4.05 | -10.71 | 2.587 | –", "-3.02 | -7.99 | 1.408 | –", "-2.04 | -5.40 | 0.619 | –", "-1.05 | -2.77 | 0.154 | (0.391)", "0.00 | 0.00 | 0.000 | 0.144", "0.25 | 0.66 | 0.008 | 0.082", "0.50 | 1.32 | 0.032 | 0.037", "0.75 | 1.98 | 0.070 | 0.009", "1.00 | 2.64 | 0.122 | 0.000", "1.97 | 5.21 | (0.431) | 0.147", "2.95 | 7.80 | (0.883) | 0.610", "3.94 | 10.40 | (1.671) | 1.391", "4.89 | 12.94 | – | 2.766"]}, "host_crystal": {"primitive_cell_Å": ["2.7734 -2.7734 0.0000", "-2.7734 0.0000 -2.7734", "2.7734 2.7734 0.0000"], "supercell_matrix": [[3, 6, 3], [3, 0, 3], [3, 0, -3]], "nearest_image_Å": 16.6, "means_over_directions_in_HSE06": {"optical_permittivity": 12.37, "static_permittivity": 12.4}, "masses_of_one_band_and_valley_in_HSE06": {"electron": {"density_of_states": 0.33, "harmonic_mean": 0.26}, "hole": {"density_of_states": 0.46, "harmonic_mean": 0.16}}}, "notes_on_the_results": {"notes_with_values_in_HSE06_unless_they_name_another_method": ["In DD-r²SCAN, HISS and r²SCAN the carrier changes its orbital on the defect between the minima. The curves keep to one orbital, so barriers beyond that change are less sure.", "In r²SCAN an atom ended over 0.25 Å from its start, so the values are for another structure than HSE06's.", "In r²SCAN the level lies outside the gap, so one of the two charges would give up its carrier to a band."]}, "run_times": ["HSE06 relaxation and search for lower electronic states in our DFT code, 3 runs (216 atoms): 43 to 63 s each on one H100.", "HSE06 in our DFT code: both charges' relaxations, the points of both curves, and the searches for lower electronic states (216 atoms): 505 s on one H100.", "HSE06 relaxation of the perfect supercell, and band edges in the primitive cell, in our DFT code (216 atoms): 21 s on one H200.", "HSE06 electron–phonon couplings with the band edges in our DFT code (216 atoms): 437 s on one H100.", "DD-r²SCAN in our DFT code: both charges' relaxations, the points of both curves, and the searches for lower electronic states (216 atoms): 936 s on one H100.", "DD-r²SCAN relaxation of the perfect supercell, and band edges in the primitive cell, in our DFT code (216 atoms): 23 s on one H200.", "HISS in our DFT code: both charges' relaxations, the points of both curves, and the searches for lower electronic states (216 atoms): 866 s on one H100.", "HISS relaxation of the perfect supercell, and band edges in the primitive cell, in our DFT code (216 atoms): 36 s on one H200.", "r²SCAN in our DFT code: both charges' relaxations, the points of both curves, and the searches for lower electronic states (216 atoms): 5,317 s on 32 vCPUs (AMD EPYC 9755).", "r²SCAN relaxation of the perfect supercell, and band edges in the primitive cell, in our DFT code (216 atoms): 63 s on 32 vCPUs (AMD EPYC)."]}